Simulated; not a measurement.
{"formula": "Tl2PbCeSe4", "space_group": "P2/m", "property": "Bader charges", "method": {"name": "r²SCAN+rVV10, with Bader's analysis of the density", "program": "our DFT code", "known_error": "In our tests on over 100 crystals, our DFT code's and VASP's mean charges of an element differed by 0.01 e in the median, and by about 0.3 e at most, in perchlorates, where our DFT code's match a calculation with all the electrons."}, "notes": ["Sites are numbered by element in the order of the structure's list, and are given only where an element's atoms differ by 0.05 e or more.", "A Bader charge is not an oxidation state: in a salt it's usually smaller, and in an alloy it also counts how the atoms share the space.", "Our own script averages the atoms' charges, and gives any maximum of the density on a bond between two like atoms of a non-metal or metalloid to those atoms.", "The values leave out spin–orbit coupling.", "The remaining notes are on the crystal's structure and ground state.", "r²SCAN leaves the 4f electron of trivalent Ce at the Fermi level, which can make an insulator a metal. A partly filled 4f shell has several states in r²SCAN, and a calculation can end in one that is up to 0.1 eV per atom above the lowest.", "The ground state's two gaps alone don't show whether spin–orbit coupling has inverted the bands.", "Without spin–orbit coupling, the gap in r²SCAN+rVV10 of a compound of Pb, Bi or Po can be far wider than the real one, as it is in PbTe and Bi₂Te₃."], "caution": "The crystal's structure or ground state is in some doubt; see the notes after the results.", "structure": {"cell": {"a": 7.462, "b": 4.296, "c": 7.894, "beta": 107.97}, "sites": [["Tl", "1a", 0, 0, 0], ["Tl", "1e", 0.5, 0.5, 0], ["Pb", "1f", 0, 0.5, 0.5], ["Ce", "1g", 0.5, 0, 0.5], ["Se", "2m", 0.2607, 0, 0.7163], ["Se", "2n", 0.2785, 0.5, 0.2886]], "relaxed_in": "r²SCAN+rVV10", "starting_structure": "a calculated one from the Alexandria database"}, "values": {"mean_charges_e": {"Tl": 0.56, "Pb": 0.94, "Ce": 1.82, "Se": -0.97}, "charges_of_unlike_sites_e": {"Tl1": 0.59, "Tl2": 0.54, "Se1": -0.94, "Se2": -1.0}, "mean_basin_volumes_Å3": {"Tl": 31.1, "Pb": 25.5, "Ce": 20.1, "Se": 33.2}}, "ground_state": {"method": "r²SCAN+rVV10", "program": "our DFT code", "energy_above_hull_meV_per_atom": 14, "magnetic_order": "none"}, "notes_on_the_results": {"notes": ["The remaining notes are on the crystal's structure and ground state.", "Its Ce comes out tetravalent, with no moment, which is doubtful in a compound without N, O, F or Cl: in our tests Ce was trivalent in all 30 such compounds that had a gap and a measured structure, though most of their formulas ask for that. So the real crystal, if it exists, may have moments on Ce, and then a narrower gap or none, whatever the method's usual error."]}, "run_times": {"this_property": ["Our DFT code, r²SCAN+rVV10 single point with Bader charges (8 atoms, 168 k-points): 63 s on 4 vCPUs (Intel Xeon)."]}}